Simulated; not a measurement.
{"series": "Core levels after adsorption of the compounds MMe2Cl on α-cristobalite SiO₂(101) with 4.9 single silanols per nm²", "what_changes": "the central atom M", "about": "These values are gathered from the members' own records, and the series may have further members that aren't given here. A pair of members is compared in the methods that have both. The methods disagree on it if two put it in opposite orders, each by more than any stated margin, and it's otherwise too close to tell if one is within that margin. Signs are counted likewise. A percentage is null where the mean size is within the margin. Agreement between methods doesn't show that they're right.", "quantities": [{"quantity": "shift of the named atom's line from the free molecule's, in eV", "methods_and_checks": ["Plane-wave PAW DFT in VASP 6.6.1, as the difference of total energies with and without a core hole, corrected on a surface for the hole's periodic images. Each functional takes the same structure, which r²SCAN+rVV10 in our DFT code relaxed, mostly from a learned potential's proposal. Each element's binding energies are tied to one measured line, so the functionals' agreement on their size shows little, and it's their changes between members that test them. The runs have a frozen core, and on our test molecules r²SCAN's 2p shifts of Al, Si, P and S were on average 6 to 7% larger than all-electron PySCF's, by up to 0.6 eV, and some metals' were off by as large a share or more. A small shift whose initial- and final-state parts nearly cancel can be off by a larger one. A member with unlike atoms of an element gives the sort that its note names. Unless the quantity names an element, that atom can be of another element from one member to the next, as the one that binds comes first. Outside metals each face has its own zero, its vacuum level, so a change of binding energy between faces includes that of their potentials, and spectra wouldn't show it as it stands. Members can differ in their site and coverage, and their own records have the known errors."], "members": [{"member": "AlMe2Cl", "note": "2p3/2 of Al in AlMe2Cl, bonded to 2 C and Cl, and to O of the surface; counted from free AlMe2Cl's Al bonded to 2 C and Cl; its sort is unchecked against measurements", "r²SCAN": -1.21, "HSE06": -1.24, "PBEsol": -1.25}, {"member": "GaMe2Cl", "note": "2p3/2 of Ga in GaMe2Cl, bonded to 2 C and Cl, and to O of the surface; counted from free GaMe2Cl's Ga bonded to 2 C and Cl; its sort is unchecked against measurements", "r²SCAN": -1.07, "HSE06": -1.07, "PBEsol": -1.1}, {"member": "InMe2Cl", "note": "3d5/2 of In in InMe2Cl, bonded to 2 C and Cl, and to O of the surface; counted from free InMe2Cl's In bonded to 2 C and Cl; its sort is unchecked against measurements", "r²SCAN": -0.84, "HSE06": -0.85, "PBEsol": -0.87}], "agreement": {"margin": 0.1, "all methods": {"on_each_member's_sign": {"agree": 3, "disagree": 0}, "on_each_pair's_order": {"agree": 3, "disagree": 0}}, "HSE06 against r²SCAN": {"on_each_member's_sign": {"agree": 3, "disagree": 0}, "on_each_pair's_order": {"agree": 3, "disagree": 0}, "mean_difference": -0.0133, "mean_absolute_difference_as_percent_of_the_mean_size": 1.3, "mean_absolute_difference_in_changes_between_members_as_percent_of_their_mean_size": 8.1}, "PBEsol against r²SCAN": {"on_each_member's_sign": {"agree": 3, "disagree": 0}, "on_each_pair's_order": {"agree": 3, "disagree": 0}, "mean_difference": -0.0333, "mean_absolute_difference_as_percent_of_the_mean_size": 3.2, "mean_absolute_difference_in_changes_between_members_as_percent_of_their_mean_size": 2.7}}}, {"quantity": "Cl 2p3/2 binding energy from the clean face's vacuum level, in eV", "methods_and_checks": ["Plane-wave PAW DFT in VASP 6.6.1, as the difference of total energies with and without a core hole, corrected on a surface for the hole's periodic images. Each functional takes the same structure, which r²SCAN+rVV10 in our DFT code relaxed, mostly from a learned potential's proposal. Each element's binding energies are tied to one measured line, so the functionals' agreement on their size shows little, and it's their changes between members that test them. The runs have a frozen core, and on our test molecules r²SCAN's 2p shifts of Al, Si, P and S were on average 6 to 7% larger than all-electron PySCF's, by up to 0.6 eV, and some metals' were off by as large a share or more. A small shift whose initial- and final-state parts nearly cancel can be off by a larger one. A member with unlike atoms of an element gives the sort that its note names. Unless the quantity names an element, that atom can be of another element from one member to the next, as the one that binds comes first. Outside metals each face has its own zero, its vacuum level, so a change of binding energy between faces includes that of their potentials, and spectra wouldn't show it as it stands. Members can differ in their site and coverage, and their own records have the known errors."], "members": [{"member": "AlMe2Cl", "note": "2p3/2 of Cl in AlMe2Cl, bonded to Al; its sort is unchecked against measurements", "r²SCAN": 204.63, "HSE06": 204.6, "PBEsol": 204.65}, {"member": "GaMe2Cl", "note": "2p3/2 of Cl in GaMe2Cl, bonded to Ga; its sort is unchecked against measurements", "r²SCAN": 204.29, "HSE06": 204.27, "PBEsol": 204.32}, {"member": "InMe2Cl", "note": "2p3/2 of Cl in InMe2Cl, bonded to In; its sort is unchecked against measurements", "r²SCAN": 204.06, "HSE06": 204.03, "PBEsol": 204.1}], "agreement": {"margin": 0.1, "all methods": {"on_each_member's_sign": {"agree": 3, "disagree": 0}, "on_each_pair's_order": {"agree": 3, "disagree": 0}}, "HSE06 against r²SCAN": {"on_each_member's_sign": {"agree": 3, "disagree": 0}, "on_each_pair's_order": {"agree": 3, "disagree": 0}, "mean_difference": -0.0267, "mean_absolute_difference_as_percent_of_the_mean_size": 0.0, "mean_absolute_difference_in_changes_between_members_as_percent_of_their_mean_size": 1.8}, "PBEsol against r²SCAN": {"on_each_member's_sign": {"agree": 3, "disagree": 0}, "on_each_pair's_order": {"agree": 3, "disagree": 0}, "mean_difference": 0.03, "mean_absolute_difference_as_percent_of_the_mean_size": 0.0, "mean_absolute_difference_in_changes_between_members_as_percent_of_their_mean_size": 3.5}}}, {"quantity": "C 1s binding energy from the clean face's vacuum level, in eV", "methods_and_checks": ["Plane-wave PAW DFT in VASP 6.6.1, as the difference of total energies with and without a core hole, corrected on a surface for the hole's periodic images. Each functional takes the same structure, which r²SCAN+rVV10 in our DFT code relaxed, mostly from a learned potential's proposal. Each element's binding energies are tied to one measured line, so the functionals' agreement on their size shows little, and it's their changes between members that test them. The runs have a frozen core, and on our test molecules r²SCAN's 2p shifts of Al, Si, P and S were on average 6 to 7% larger than all-electron PySCF's, by up to 0.6 eV, and some metals' were off by as large a share or more. A small shift whose initial- and final-state parts nearly cancel can be off by a larger one. A member with unlike atoms of an element gives the sort that its note names. Unless the quantity names an element, that atom can be of another element from one member to the next, as the one that binds comes first. Outside metals each face has its own zero, its vacuum level, so a change of binding energy between faces includes that of their potentials, and spectra wouldn't show it as it stands. Members can differ in their site and coverage, and their own records have the known errors."], "members": [{"member": "AlMe2Cl", "note": "1s of C in AlMe2Cl, bonded to 3 H and Al; the mean of 1 at 288.76 and 1 at 289.00 in r²SCAN; its sort is unchecked against measurements", "r²SCAN": 288.88, "HSE06": 288.92, "PBEsol": 288.97}, {"member": "GaMe2Cl", "note": "1s of C in GaMe2Cl, bonded to 3 H and Ga; its sort is unchecked against measurements", "r²SCAN": 289.33, "HSE06": 289.34, "PBEsol": 289.4}, {"member": "InMe2Cl", "note": "1s of C in InMe2Cl, bonded to 3 H and In; its sort is unchecked against measurements", "r²SCAN": 289.37, "HSE06": 289.4, "PBEsol": 289.47}], "agreement": {"margin": 0.1, "all methods": {"on_each_member's_sign": {"agree": 3, "disagree": 0}, "on_each_pair's_order": {"agree": 2, "disagree": 0, "too_close_to_tell": 1}}, "HSE06 against r²SCAN": {"on_each_member's_sign": {"agree": 3, "disagree": 0}, "on_each_pair's_order": {"agree": 2, "disagree": 0, "too_close_to_tell": 1}, "mean_difference": 0.0267, "mean_absolute_difference_as_percent_of_the_mean_size": 0.0, "mean_absolute_difference_in_changes_between_members_as_percent_of_their_mean_size": 6.1}, "PBEsol against r²SCAN": {"on_each_member's_sign": {"agree": 3, "disagree": 0}, "on_each_pair's_order": {"agree": 2, "disagree": 0, "too_close_to_tell": 1}, "mean_difference": 0.0867, "mean_absolute_difference_as_percent_of_the_mean_size": 0.0, "mean_absolute_difference_in_changes_between_members_as_percent_of_their_mean_size": 6.1}}}, {"quantity": "shift from the substrate's own line, of a surface atom that the species has changed, in eV", "methods_and_checks": ["Plane-wave PAW DFT in VASP 6.6.1, as the difference of total energies with and without a core hole, corrected on a surface for the hole's periodic images. Each functional takes the same structure, which r²SCAN+rVV10 in our DFT code relaxed, mostly from a learned potential's proposal. Each element's binding energies are tied to one measured line, so the functionals' agreement on their size shows little, and it's their changes between members that test them. The runs have a frozen core, and on our test molecules r²SCAN's 2p shifts of Al, Si, P and S were on average 6 to 7% larger than all-electron PySCF's, by up to 0.6 eV, and some metals' were off by as large a share or more. A small shift whose initial- and final-state parts nearly cancel can be off by a larger one. A member with unlike atoms of an element gives the sort that its note names. Unless the quantity names an element, that atom can be of another element from one member to the next, as the one that binds comes first. Outside metals each face has its own zero, its vacuum level, so a change of binding energy between faces includes that of their potentials, and spectra wouldn't show it as it stands. Members can differ in their site and coverage, and their own records have the known errors."], "members": [{"member": "AlMe2Cl", "note": "1s of surface O bonded to H and Si, and to Al of the species; its sort is unchecked against measurements", "r²SCAN": 1.65, "HSE06": 1.65, "PBEsol": 1.56}, {"member": "GaMe2Cl", "note": "1s of surface O bonded to H and Si, and to Ga of the species; its sort is unchecked against measurements", "r²SCAN": 1.16, "HSE06": 1.18, "PBEsol": 1.09}, {"member": "InMe2Cl", "note": "1s of surface O bonded to H and Si, and to In of the species; its sort is unchecked against measurements", "r²SCAN": 1.02, "HSE06": 1.03, "PBEsol": 0.95}], "agreement": {"margin": 0.1, "all methods": {"on_each_member's_sign": {"agree": 3, "disagree": 0}, "on_each_pair's_order": {"agree": 3, "disagree": 0}}, "HSE06 against r²SCAN": {"on_each_member's_sign": {"agree": 3, "disagree": 0}, "on_each_pair's_order": {"agree": 3, "disagree": 0}, "mean_difference": 0.01, "mean_absolute_difference_as_percent_of_the_mean_size": 0.8, "mean_absolute_difference_in_changes_between_members_as_percent_of_their_mean_size": 3.2}, "PBEsol against r²SCAN": {"on_each_member's_sign": {"agree": 3, "disagree": 0}, "on_each_pair's_order": {"agree": 3, "disagree": 0}, "mean_difference": -0.0767, "mean_absolute_difference_as_percent_of_the_mean_size": 6.0, "mean_absolute_difference_in_changes_between_members_as_percent_of_their_mean_size": 3.2}}}]}